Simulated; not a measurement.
{"formula": "Fe2PuCl8", "space_group": "C2/m", "property": "Bader charges", "method": {"name": "r²SCAN+U+rVV10 (U = 2.5 eV on Fe), with Bader's analysis of the density", "program": "our DFT code", "known_error": "In our tests on over 100 crystals, our DFT code's and VASP's mean charges of an element differed by 0.01 e in the median, and by about 0.3 e at most, in perchlorates, where our DFT code's match a calculation with all the electrons."}, "notes": ["A Bader charge is not an oxidation state: in a salt it's usually smaller, and in an alloy it also counts how the atoms share the space.", "Our own script averages the atoms' charges, and gives any maximum of the density on a bond between two like atoms of a non-metal or metalloid to those atoms.", "The values leave out spin–orbit coupling.", "The remaining notes are on the crystal's structure and ground state.", "A partly filled 5f shell has several states in r²SCAN, and a calculation can end in one that is up to 0.1 eV per atom above the lowest, with another gap and another ranking of the magnetic orders.", "r²SCAN puts the filled 5f levels of plutonium too high and the empty ones too low, so the real gap may be much wider than r²SCAN's, as it was by 1.5 to 2 eV in our tests of three dioxides.", "r²SCAN+U+rVV10 can choose the wrong magnetic order, or give one to a crystal that really has none."], "caution": "The crystal's structure or ground state is in some doubt; see the notes after the results.", "values": {"mean_charges_e": {"Fe": 1.37, "Pu": 2.18, "Cl": -0.61}, "mean_basin_volumes_Å3": {"Fe": 12.7, "Pu": 18.7, "Cl": 31.3}}, "structure": {"cell": {"a": 12.88, "b": 7.372, "c": 6.24, "beta": 93.21}, "sites": [["Fe", "4i", 0.1866, 0, 0.6306], ["Pu", "2a", 0, 0, 0], ["Cl", "4i", 0.1729, 0, 0.2563], ["Cl", "4i", 0.3474, 0, 0.7555], ["Cl", "8j", 0.084, 0.2386, 0.7446]], "relaxed_in": "r²SCAN+U+rVV10 (U = 2.5 eV on Fe)", "starting_structure": "a calculated one from the Alexandria database"}, "ground_state": {"method": "r²SCAN+U+rVV10", "program": "our DFT code", "energy_above_hull_meV_per_atom": 114, "magnetic_order": "antiferromagnetic"}, "notes_on_the_results": {"notes": ["The remaining notes are on the crystal's structure and ground state.", "The crystal's relaxation moved far from the starting structure.", "The ground state's moments on plutonium are the spins alone, without the orbital moments that spin–orbit coupling brings. The real moments on plutonium, and their order, may be quite different, or they may vanish."]}, "run_times": {"this_property": ["Our DFT code, r²SCAN+U+rVV10 single point with Bader charges (22 atoms, 72 k-points, spin-polarised): 40 s on 16 vCPUs (AMD EPYC)."]}}